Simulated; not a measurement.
{"formula": "CsSnBr3", "space_group": "P4/mbm", "property": "Bader charges", "method": {"name": "r²SCAN+rVV10, with Bader's analysis of the density", "program": "our DFT code", "known_error": "In our tests on over 100 crystals, our DFT code's and VASP's mean charges of an element differed by 0.01 e in the median, and by about 0.3 e at most, in perchlorates, where our DFT code's match a calculation with all the electrons."}, "notes": ["A Bader charge is not an oxidation state: in a salt it's usually smaller, and in an alloy it also counts how the atoms share the space.", "Our own script averages the atoms' charges, and gives any maximum of the density on a bond between two like atoms of a non-metal or metalloid to those atoms.", "The values leave out spin–orbit coupling.", "The remaining notes are on the crystal's structure and ground state.", "With spin–orbit coupling a gap in r²SCAN+rVV10 is usually too narrow, so it needn't be nearer the real one than the gap without."], "caution": "The crystal's structure or ground state is in some doubt; see the notes after the results.", "structure": {"cell": {"a": 8.068, "c": 5.842}, "sites": [["Cs", "2c", 0, 0.5, 0.5], ["Sn", "2a", 0, 0, 0], ["Br", "2b", 0, 0, 0.5], ["Br", "4g", 0.2024, 0.7024, 0]], "relaxed_in": "r²SCAN+rVV10", "starting_structure": "a calculated one from the Alexandria database"}, "values": {"mean_charges_e": {"Cs": 0.88, "Sn": 1.18, "Br": -0.69}, "mean_basin_volumes_Å3": {"Cs": 42.2, "Sn": 22.3, "Br": 41.5}}, "ground_state": {"method": "r²SCAN+rVV10", "program": "our DFT code", "energy_above_hull_meV_per_atom": 1, "magnetic_order": "none"}, "notes_on_the_results": {"notes": ["The remaining notes are on the crystal's structure and ground state.", "At its size, the gap in r²SCAN+rVV10 is typically 20 to 40% too narrow, by our tests, and can be under half the real one."]}, "run_times": {"this_property": ["Our DFT code, r²SCAN+rVV10 single point with Bader charges (10 atoms, 175 k-points): 32 s on 4 vCPUs (Intel Xeon)."]}}